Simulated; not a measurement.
{"formula": "Ba2Au4Ga3Sn", "space_group": "P-4m2", "property": "plasma frequency and Fermi velocity", "method": {"name": "r²SCAN", "program": "The DFT code and BoltzTraP2 26.3.1", "known_error": "In our tests on 28 metals, its plasma frequencies missed the measured ones by 13% in the median and were mostly too high, most of all in the magnets Fe and FeSn, at 1.7 and 2.6 times the measured."}, "notes": ["BoltzTraP2 interpolated the bands from 1365 irreducible k-points. The sums over the Fermi surface are at 300 K, without spin–orbit coupling. The plasma frequency is Drude's, unscreened. All electrons are taken to have one mean free path λ, which isn't calculated. Correlations that make electrons heavier are left out."], "structure": {"cell": {"a": 4.735, "c": 10.565}, "sites": [["Ba", "2g", 0, 0.5, 0.245], ["Au", "1a", 0, 0, 0], ["Au", "1b", 0.5, 0.5, 0], ["Au", "2g", 0, 0.5, 0.6382], ["Ga", "1c", 0.5, 0.5, 0.5], ["Ga", "2g", 0, 0.5, 0.8868], ["Sn", "1d", 0, 0, 0.5]], "relaxed_in": "r²SCAN", "starting_structure": "a calculated one from the Alexandria database"}, "values": {"plasma_frequency_eV": 4.36, "rms_fermi_velocity_1e5_m_per_s": 5.51, "resistivity_times_mean_free_path_1e-16_ohm_m2": 16.0, "lowest_plasma_frequency_eV": 3.04, "highest_plasma_frequency_eV": 4.89, "resistivity_times_mean_free_path_along_best_axis_1e-16_ohm_m2": 12.4, "resistivity_times_mean_free_path_along_worst_axis_1e-16_ohm_m2": 39.7}, "ground_state": {"method": "r²SCAN", "program": "dft", "energy_above_hull_meV_per_atom": 3, "magnetic_order": "none"}, "notes_on_the_results": {"notes": ["The plasma frequency is 4.89 eV in the ab plane and 3.04 along c, with a root mean square of 4.36. On their own k-mesh, these sums have 0.57 states per eV and atom at the Fermi level.", "The resistivity times λ is 12.4 × 10⁻¹⁶ Ω m² in the ab plane and 39.7 along c, with a harmonic mean of 16.0."]}, "run_times": {"this_property": ["r²SCAN single point with band energies (10 atoms, 196 k-points, bands at 40 k-points): 31 s on 4 vCPUs (AMD EPYC).", "r²SCAN single point with band energies, 9 runs (10 atoms, 196 k-points): from 17 s (bands at 105 k-points) to 44 s (bands at 320 k-points) on 16 vCPUs (AMD EPYC), summing to 5.3 min.", "BoltzTraP2, band interpolation and Boltzmann transport, 5 runs (10 atoms, 6 bands): from 4 s (40 irreducible k-points) to 18 s (1,365 irreducible k-points) on 4 vCPUs (AMD EPYC), summing to 47 s.", "Together these used 89 vCPU-minutes."]}}